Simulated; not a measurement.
{"material": "amorphous Si₆₈Ca₃₂ oxynitride with 58% N", "nominal_atomic_percent": {"Ca": 13.9, "N": 32.81, "O": 23.76, "Si": 29.54}, "how_its_cells_were_made": "The learned potential PET-MAD-S 1.6 cooled 6 melts of about 99 atoms (starting temperature 3900 to 4400 K) at 85 to 96 K/ps, with its pressure corrected to DFT's, to 45% of their starting temperature, and then to 300 K in a few ps. VASP, in r²SCAN+rVV10 without spin, then relaxed each glass's atoms and volume at 0 K. Springs kept the hot anions from pairing. So fast a quench leaves more disorder than a real glass has, and the composition may really crystallise or unmix.", "cell": "Number 2 of 6. One cell's values scatter about the glass's.", "atoms_in_the_cell": {"Ca": 13, "N": 32, "O": 23, "Si": 29}, "structure": {"method": "A learned potential's quench, last relaxed in r²SCAN+rVV10 by our DFT code.", "cubic_cell_side_angstrom": 10.712, "positions_angstrom": {"Ca": [[3.1, 1.04, 8.42], [9.35, 5.85, 3.71], [5.18, 1.73, 5.35], [8.35, 0.03, 10.55], [8.97, 3.79, 1.5], [8.81, 9.66, 5.58], [5.57, 5.85, 1.74], [1.8, 3.61, 2.51], [9.64, 3.98, 8.69], [5.3, 0.42, 2.4], [0.39, 8.88, 8.52], [3.22, 4.54, 8.4], [2.82, 8.8, 1.21]], "N": [[5.67, 6.2, 4.31], [5.62, 8.82, 5.58], [6.81, 4.2, 10.69], [0.92, 7.55, 0.32], [9.37, 1.22, 8.34], [3.62, 0.04, 4.31], [0.26, 9.61, 4.72], [4.48, 10.58, 6.96], [3.33, 1.91, 2.35], [0.71, 6.71, 4.87], [9.74, 9.09, 2.21], [9.58, 0.99, 3.59], [1.28, 6.8, 7.59], [2.83, 0.51, 0.03], [7.99, 7.8, 4.15], [7.2, 4.39, 7.93], [7.16, 7.79, 1.35], [3.61, 5.78, 6.4], [1.32, 10.68, 2.35], [2.72, 8.5, 5.83], [6.85, 1.87, 9.17], [7.81, 6.57, 9.41], [9.64, 5.33, 6.77], [7.83, 1.82, 1.23], [9.3, 6.19, 1.19], [0.28, 4.55, 10.6], [3.09, 5.35, 3.58], [7.4, 10.22, 2.86], [7.23, 6.78, 6.58], [6.2, 8.47, 8.37], [2.87, 3.37, 10.61], [1.02, 2.77, 8.53]], "O": [[4.67, 2.96, 7.7], [7.05, 2.12, 6.71], [9.17, 8.5, 10.42], [5.23, 5.86, 9.09], [0.84, 5.72, 2.31], [9.04, 8.47, 7.64], [7.29, 10.45, 7.2], [7.72, 4.47, 5.21], [4.82, 7.79, 10.65], [10.46, 2.09, 6.09], [7.13, 4.61, 2.75], [6.22, 10.13, 0.15], [4.81, 8.92, 2.11], [5.06, 3.92, 4.75], [0.26, 10.15, 0.01], [6.79, 1.86, 3.77], [1.44, 1.91, 4.18], [2.03, 7.96, 3.25], [0.56, 2.03, 0.58], [3.56, 7.76, 8.33], [10.26, 3.61, 3.69], [1.11, 0.19, 7.66], [5.18, 2.03, 0.54]], "Si": [[7.92, 1.11, 2.88], [2.83, 7.17, 6.94], [1.77, 6.34, 3.5], [8.03, 8.71, 2.7], [0.23, 6.02, 0.74], [6.76, 5.21, 9.37], [10.57, 10.26, 3.22], [6.69, 2.48, 0.12], [7.96, 5.25, 6.61], [3.99, 9.67, 5.55], [8.32, 7.14, 0.24], [0.18, 1.51, 7.63], [3.54, 2.0, 0.67], [2.49, 0.87, 3.38], [5.84, 9.62, 7.13], [6.57, 7.46, 5.08], [4.98, 7.5, 9.04], [1.39, 8.42, 4.75], [1.23, 3.19, 10.2], [4.18, 5.42, 4.88], [1.29, 0.55, 0.71], [10.53, 2.2, 4.45], [6.25, 2.94, 7.92], [7.8, 1.17, 7.87], [6.46, 4.62, 4.19], [0.26, 6.21, 6.46], [7.7, 7.65, 8.0], [5.82, 8.79, 0.87], [10.47, 8.7, 0.73]]}}, "density": {"method": "The volume that VASP's r²SCAN+rVV10 gave after the learned potential's quench.", "known_error": "It was 4% from the measured density (root mean square) in 45 oxide glasses and dense films.", "g_per_cm3": 2.91}, "thermal_conductivity": {"method": "Calculated by the harmonic theory of Allen and Feldman, in r²SCAN+rVV10 without spin, by our plane-wave PAW DFT code. That relaxed the cell's atoms again at its volume, to 0.003 eV/Å, and found its force constants by perturbation theory, at 500 eV and Γ. They were interpolated to 4×4×4 wavevectors, with the long-ranged forces of the Born charges. A mode's diffusivity sums its couplings to the others by the heat flux, and we gave that sum's delta function a Gaussian's standard deviation of 1.5 meV, which is four spacings of the lower half of the modes. The modes have Bose–Einstein statistics, and the structure is frozen at every temperature. Anharmonicity, the long free paths of sound waves, any electrons' heat and a film's interfaces are left out.", "known_error": "It usually reads low, and it failed its check on films. For about 55 bulk oxide glasses at room temperature, it gave a median 0.8 of the measured value, and 0.65 to 1.1 for eight in ten. About a quarter of those were measured as diffusivities, which we multiplied by our own heat capacities. For 19 oxide and nitride films the median was 0.8 too, but that range was 0.5 to 1.6, and it predicted the changes between one laboratory's films no better than assuming none. In–Zn and In–Ga–Zn oxides read 0.45 to 0.75, and no oxide of Hf or Zr could be checked. Other temperatures are nearly unchecked, and the cold values can be much lower still, as Si₃N₄'s was at 100 K.", "at_300_k_w_per_m_k": 0.997, "along_x_y_and_z_at_300_k_w_per_m_k": [1.1, 0.938, 0.954], "by_temperature_w_per_m_k": {"100 K": 0.454, "150 K": 0.664, "200 K": 0.813, "250 K": 0.919, "300 K": 0.997, "400 K": 1.1, "500 K": 1.16, "600 K": 1.2}}, "dielectric_response": {"method": "Perturbation theory in r²SCAN+rVV10 by our DFT code, on a shifted 2×2×2 mesh, with the ions' part from the harmonic modes at Γ. One soft mode can dominate that part in a cell.", "known_error": "These weren't themselves checked against measurements. In 356 oxide cells both constants were a median 2% above those of a method in VASP, whose static constant erred by about 25% against measured oxides. That one was 1.6 to 1.8 times too high for five of nine films with much La or Zr, and only 0.4 to 0.6 of the four highest measured constants, those of Nb₂O₅, SrTa₂O₆, LaLuO₃ and a bismuth borate.", "electronic_dielectric_constant": 3.47, "static_dielectric_constant": 10.8, "mean_born_charges_e": {"Ca": 2.41, "N": -2.34, "O": -1.98, "Si": 3.08}}, "run_times": ["r²SCAN+rVV10 relaxation, perturbation theory with a field and Allen–Feldman sums in our DFT code (97 atoms): 370 s on 16 vCPUs (AMD EPYC)."]}